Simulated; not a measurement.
{"formula": "TlAs4O6Br", "space_group": "P6/mmm", "property": "relaxed structure and formation energy", "method": {"name": "r²SCAN+rVV10", "program": "our DFT code", "known_error": "On layered crystals in our tests, it missed measured formation enthalpies by 0.08 eV per atom and volumes by 1.9% on average. Its competing phases and elements may have used any of our builds. Put on one zero, their energies agreed within 0.13 meV per atom in nine of ten, but about one magnetic run in fifty ended in another state."}, "notes": ["A learned potential took the relaxation's first steps, and DFT finished it. No distortion of lower symmetry was looked for, except any that an order of spins or orbitals brings, so the crystal may be unstable against one.", "The values with spin–orbit coupling rest on a further run, with no atom moved. All the others leave it out. In our tests on six compounds, our DFT code and VASP differed by 0.01 eV per atom on average in the coupling's effect on the formation energy.", "The hull is built from a list of measured and predicted phases of these elements, in the same method. Most of those were relaxed by a learned potential and then loosely by DFT, which in a few left the potential's cell as it was.", "Without spin–orbit coupling, which lowers free atoms of Tl, Pb, Bi and Po, the cohesive energy is too high.", "Our list of phases has no other structure of this formula, so none was compared.", "The gap in r²SCAN+rVV10 is typically 20 to 30% too narrow, by our tests."], "structure": {"cell": {"a": 5.266, "c": 8.946}, "sites": [["Tl", "1a", 0, 0, 0], ["As", "4h", "1/3", "2/3", 0.2944], ["O", "6i", 0.5, 0, 0.1857], ["Br", "1b", 0, 0, 0.5]], "relaxed_in": "r²SCAN+rVV10", "before_relaxation": {"source": "a calculated one, made by putting other elements into a structure from the Materials Project or the Crystallography Open Database and relaxing it with the learned potential PET-OMat", "space_group": "P6/mmm", "cell": {"a": 5.358, "c": 9.596}, "sites": [["Tl", "1a", 0, 0, 0], ["As", "4h", "1/3", "2/3", 0.2986], ["O", "6i", 0.5, 0, 0.1948], ["Br", "1b", 0, 0, 0.5]]}}, "values": {"formation_energy_eV_per_atom": -1.244, "energy_above_hull_meV_per_atom": 0, "cohesive_energy_eV_per_atom": 4.01, "band_gap_eV": 3.69, "gap_is_direct": false, "least_direct_gap_eV": 3.96, "density_g_per_cm3": 5.26, "volume_Å3_per_atom": 17.9, "magnetic_order": "none", "formation_energy_with_spin_orbit_eV_per_atom": -1.225, "band_gap_with_spin_orbit_eV": 3.63, "least_direct_gap_with_spin_orbit_eV": 3.92, "dimensions_of_bonding": 2, "is_polar": false, "nearest_neighbours_Å": {"As–O": 1.8, "Tl–O": 3.11, "As–Br": 3.55}, "neighbours": {"Tl": "12 O at 3.11 Å", "As": "3 O at 1.80 Å [AsO₃ trigonal pyramid]", "O": "2 As at 1.80 Å (115° apart) and 2 Tl at 3.11 Å", "Br": "12 As at 3.55 Å"}, "lowest_mixture_of_other_formulas": [{"formula": "As2O3", "space_group": "P2_1/c", "share_of_atoms": 0.833, "formation_energy_eV_per_atom": -1.299, "structure_is_from": "the Materials Project"}, {"formula": "TlBr", "space_group": "Pm-3m", "share_of_atoms": 0.167, "formation_energy_eV_per_atom": -0.954, "structure_is_from": "the Materials Project"}], "energy_above_that_mixture_meV_per_atom": -2}, "notes_on_the_results": {"notes": ["Through its 12 O, Tl shares edges with 6 Tl and 12 As. Through its 3 O, As shares edges with 3 Tl, and corners with 3 As (As–O–As 115°). That count leaves out Br.", "The strongest bonds, judged by their lengths, form layers and single Br atoms, and the shortest contact between those is As–Br at 3.55 Å.", "The formation energy is relative to hcp Tl, grey As, O₂ molecules and solid Br₂.", "No moments survive from a start with parallel spins.", "The band gap is indirect, from L to K. The least direct gap lies at Γ."]}, "run_times": {"relaxation_and_ground_state": ["Our DFT code, r²SCAN+rVV10 single point, 2 runs (12 atoms): 8 s (48 k-points) and 14 s (75 k-points, spin-polarised) on 4 vCPUs (Intel Xeon).", "Our DFT code, r²SCAN+rVV10 relaxation (12 atoms, 75 k-points, 7 steps): 20 s on 4 vCPUs (Intel Xeon).", "Our DFT code, r²SCAN+rVV10 relaxation (12 atoms, 245 k-points, 2 steps): 5 s on 16 vCPUs (AMD EPYC).", "Our DFT code, r²SCAN+rVV10 single point with band energies, 2 runs (12 atoms, 75 k-points): 13 s (bands at 42 k-points) and 16 s (bands at 49 k-points) on 4 vCPUs (Intel Xeon).", "Our DFT code, r²SCAN+rVV10+SOC single point with band energies (12 atoms, 48 k-points, bands at 9 k-points): 5 s on 16 vCPUs (AMD EPYC).", "Together these used 7.4 vCPU-minutes."]}}